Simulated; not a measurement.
{"formula": "Y6PdCu5", "space_group": "Cmmm", "property": "relaxed structure and formation energy", "method": {"name": "r²SCAN", "program": "dft", "known_error": "On alloys and other crystals with few anions or none in our tests, it missed measured formation enthalpies by 0.05 eV per atom and volumes by 1.5% on average. Its competing phases and elements may have used any of our builds. Put on one zero, their energies agreed within 0.13 meV per atom in nine of ten, but about one magnetic run in fifty ended in another state."}, "notes": ["A learned potential took the relaxation's first steps, and DFT finished it. No distortion of lower symmetry was looked for, except any that an order of spins or orbitals brings, so the crystal may be unstable against one.", "The hull is built from a list of measured and predicted phases of these elements, in the same method. Most of those were relaxed by a learned potential and then loosely by DFT, which in a few left the potential's cell as it was.", "In our tests the cohesive energies of 22 transition metals missed by 0.4 eV per atom on average, and a compound carries its elements' errors in proportion.", "The states at the Fermi level are averaged over about 0.1 eV.", "A label such as Y1 counts that element's sites, in the structure's order.", "The formation energy is relative to hcp Y (ferromagnetic in r²SCAN, unlike the real metal; the moments lower that metal by about 40 meV per Y atom), fcc Pd (ferromagnetic in r²SCAN, unlike the real metal; the moments lower that metal by about 10 meV per Pd atom) and fcc Cu.", "Our list of phases has no other structure of this formula, so none was compared."], "structure": {"cell": {"a": 4.906, "b": 14.72, "c": 6.946}, "sites": [["Y", "4k", 0, 0, 0.2507], ["Y", "8n", 0, 0.333, 0.2509], ["Pd", "2b", 0.5, 0, 0], ["Cu", "2c", 0.5, 0, 0.5], ["Cu", "4i", 0, 0.1695, 0], ["Cu", "4j", 0, 0.1649, 0.5]], "relaxed_in": "r²SCAN", "before_relaxation": {"source": "a calculated one from the Alexandria database", "space_group": "Cmmm", "cell": {"a": 4.934, "b": 14.84, "c": 6.98}, "sites": [["Y", "4k", 0, 0, 0.2507], ["Y", "8n", 0, 0.3334, 0.251], ["Pd", "2b", 0.5, 0, 0], ["Cu", "2c", 0.5, 0, 0.5], ["Cu", "4i", 0, 0.1695, 0], ["Cu", "4j", 0, 0.1654, 0.5]]}}, "values": {"formation_energy_eV_per_atom": -0.333, "energy_above_hull_meV_per_atom": 26, "cohesive_energy_eV_per_atom": 4.36, "band_gap_eV": 0.0, "states_at_fermi_level_per_eV_per_atom": 0.58, "unenhanced_sommerfeld_coefficient_mJ_per_K2_per_mol_of_atoms": 1.37, "density_g_per_cm3": 6.34, "volume_Å3_per_atom": 20.9, "magnetic_order": "none", "dimensions_of_bonding": 3, "is_polar": false, "nearest_neighbours_Å": {"Y–Cu": 2.97, "Y–Pd": 3.01}, "neighbours": {"Y1": "6 Cu (2 at 2.98, 2 at 3.00 and 2 at 3.04 Å), 2 Pd at 3.01 Å and 6 Y (1 at 3.46, 4 at 3.47 and 1 at 3.48 Å)", "Y2": "7 Cu at 2.97 to 3.02 Å, 1 Pd at 3.01 Å and 6 Y (3 at 3.46, 2 at 3.47 and 1 at 3.49 Å)", "Pd": "8 Y at 3.01 Å and 6 Cu (2 at 3.47 and 4 at 3.50 Å)", "Cu1": "8 Y (4 at 3.00 and 4 at 3.01 Å), 4 Cu at 3.45 Å and 2 Pd at 3.47 Å", "Cu2": "8 Y (2 at 2.97, 4 at 3.01 and 2 at 3.04 Å), 4 Cu (2 at 3.41 and 2 at 3.47 Å) and 2 Pd at 3.50 Å", "Cu3": "8 Y (2 at 2.98, 4 at 3.00 and 2 at 3.02 Å) and 6 Cu (2 at 3.45, 2 at 3.47 and 2 at 3.51 Å)"}, "lowest_mixture_of_other_formulas": [{"formula": "YCu", "space_group": "Pnma", "share_of_atoms": 0.667, "formation_energy_eV_per_atom": -0.242, "structure_is_from": "the Materials Project"}, {"formula": "Y2PdCu", "space_group": "P2_1/m", "share_of_atoms": 0.333, "formation_energy_eV_per_atom": -0.591, "structure_is_from": "OQMD"}], "energy_above_that_mixture_meV_per_atom": 26}, "notes_on_the_results": {"notes": ["The relaxed crystal is itself among the listed phases, one from Alexandria.", "No lower state came from starting with parallel or opposed spins."]}, "run_times": {"relaxation_and_ground_state": ["The learned potential PET-MAD, first guess at the structure, which DFT may not use (12 atoms): 12 s on 4 vCPUs (AMD EPYC).", "r²SCAN single point, 9 runs (12 atoms): from 15 s (160 k-points, light settings) to 39 s (144 k-points, spin-polarised, light settings) on 4 vCPUs (AMD EPYC), summing to 3.8 min.", "r²SCAN single point, 3 runs: from 12 s (12 atoms, 360 k-points) to 19 s (24 atoms, 80 k-points, spin-polarised, light settings) on 16 vCPUs (AMD EPYC), summing to 49 s.", "r²SCAN relaxation, 2 runs (12 atoms, 4 steps): 11 s (144 k-points) and 15 s (360 k-points) on 16 vCPUs (AMD EPYC).", "r²SCAN single point with band energies (12 atoms, 200 k-points, bands at 190 k-points): 22 s on 16 vCPUs (AMD EPYC).", "Together these used 42 vCPU-minutes."]}}